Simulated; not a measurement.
{"formula": "FeP4O12", "space_group": "P2_1", "property": "magnetic ground state among collinear orders", "method": {"name": "r²SCAN+U (U = 2.5 eV on Fe)", "program": "dft", "known_error": "On oxides and halides with a U in our tests, it told rightly whether a magnet has a net moment or is an antiferromagnet in 158 of 184, missed measured ordered moments by 0.3 μB on average, and gave an order to 10 of 11 that really have none. Its competing phases and elements may have used any of our builds. Put on one zero, their energies agreed within 0.13 meV per atom in nine of ten, but about one magnetic run in fifty ended in another state."}, "notes": ["The moments are spins alone, and a site's is that within a sphere whose radius is about 0.4 of its atom's shortest bond.", "A label such as O1 counts that element's sites, in the structure's order.", "In our tests on oxides, the gap in r²SCAN with a U missed measured ones by 0.5 eV on average, and was about as often too wide as too narrow."], "caution": "Some of these results are doubtful; see the notes after them.", "structure": {"cell": {"a": 5.271, "b": 13.12, "c": 7.225, "beta": 100.01}, "sites": [["Fe", "2a", 0.0057, -0.0028, 0.01], ["P", "2a", 0.3271, 0.5938, 0.3756], ["P", "2a", 0.3802, 0.9298, 0.3917], ["P", "2a", 0.4784, 0.3639, 0.9641], ["P", "2a", 0.4839, 0.1362, 0.9673], ["O", "2a", 0.1212, 0.5267, 0.2703], ["O", "2a", 0.1263, 0.9586, 0.2757], ["O", "2a", 0.2084, 0.6927, 0.428], ["O", "2a", 0.2216, 0.3739, 1.022], ["O", "2a", 0.2255, 0.1246, 1.0214], ["O", "2a", 0.2947, 0.5754, 0.9319], ["O", "2a", 0.3027, 0.9266, 0.938], ["O", "2a", 0.3959, 0.865, 0.5616], ["O", "2a", 0.4239, 0.7503, 0.0111], ["O", "2a", 0.4771, 0.5382, 0.553], ["O", "2a", 0.4401, 0.3811, 0.7424], ["O", "2a", 0.4526, 0.1164, 0.7443]], "relaxed_in": "r²SCAN+U (U = 2.5 eV on Fe)", "starting_structure": "a calculated one from the Materials Project"}, "values": {"magnetic_order": "antiferromagnetic", "kind_of_order_is_decided_in_this_method": true, "net_moment_μB_per_formula_unit": 0.0, "site_moments_μB": {"Fe": [4.07, -4.07], "O1": [0.19, -0.19], "O2": [0.08, -0.08], "O3": [0.37, -0.37], "O4": [0.07, -0.07], "O5": [0.05, -0.05], "O6": [0.06, -0.06], "O7": [0.07, -0.07], "O8": [0.2, -0.2], "O10": [0.03, -0.03]}, "list_of_orders": [{"order": "the ground state's order (spins opposed in all of the Fe–Fe pairs at 5.27 Å, none at 6.56 Å and all at 7.23 Å)", "energy_meV_per_magnetic_atom": -6.0}, {"order": "spins opposed in all of the Fe–Fe pairs at 5.27 Å, all at 6.56 Å and none at 7.23 Å", "energy_meV_per_magnetic_atom": -3.5}, {"order": "spins opposed in all of the Fe–Fe pairs at 5.27 Å, half at 6.56 Å and all at 7.23 Å", "energy_meV_per_magnetic_atom": -3.5}, {"order": "spins opposed in all of the Fe–Fe pairs at 5.27 Å, half at 6.56 Å and none at 7.23 Å", "energy_meV_per_magnetic_atom": -3.5}, {"order": "parallel spins", "energy_meV_per_magnetic_atom": 0}]}, "ground_state": {"method": "r²SCAN+U", "program": "dft", "energy_above_hull_meV_per_atom": 93}, "notes_on_the_results": {"notes": ["By their coarse meshes of k-points, the list's energies can be several meV off.", "The crystal's relaxation moved far from the starting structure.", "Spins are opposed in all of the Fe–Fe pairs at 5.27 Å and in none at 6.56 Å. The spins form alternating (1 0 −1) layers, 4.6 Å apart.", "This is the lowest state found from 13 collinear starts. The list's distances and energies, per Fe, are from rougher runs with fewer k-points, on the structure relaxed from parallel spins. With the full k-points, and relaxed only where that promised a gain, this state lies 6.0 meV per Fe below parallel spins. Relaxing this order promised next to no gain, so its structure is the one to which the parallel start relaxed. The list leaves out further states, from −3.4 up."]}}